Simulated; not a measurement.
{"formula": "PN2H", "space_group": "P2/c", "property": "phonon spectrum", "method": {"name": "harmonic phonons by finite displacements in r²SCAN", "program": "The DFT code for the forces and phonopy 4.13 for the interpolation, with our own scripts for the force constants and sums", "known_error": "In our tests of r²SCAN on insulators without moments, the highest optical frequency at Γ, without any longitudinal shift, was typically 1.3% from the measured one (91 crystals) and the entropy at 298 K 1.2% (62), with nine in ten within about 6 and 4%, but one soft polar mode was 30% too low."}, "notes": ["The force constants are from frozen waves at 8 distinct wavevectors, on a superlattice that is at least 9 Å across.", "The LO–TO splitting is from Born charges and ε∞ found by perturbation theory with r²SCAN.", "The optical frequencies at Γ are without the shift of the longitudinal modes.", "On a superlattice under 10 Å across the displacements may be off by 5% or more, since it has few of the long waves on which they rest.", "The sums over the modes are given whether or not the crystal survives to each temperature, and leave out anharmonicity and thermal expansion.", "An instability between the calculated wavevectors could be missed, as could a weak one to a uniform strain.", "The Debye temperature is that of a Debye spectrum with the same mean frequency, and can lie far from the usual one, which rests on the sound waves.", "The dispersion's lines are in the reciprocal axes of the conventional cell, and run from Γ up to the wave that doubles the primitive cell. A point with * is interpolated, which is least sure for the lowest branches, and can make a real mode imaginary. At ζ = 0 the longitudinal modes have their shift for that direction. On a superlattice under 10 Å across, a low mode with * can be off by half or more, as one was in our test of HfVGe. Only the lowest and the highest modes are listed, and … stands for the rest.", "Wavevectors q are in the reciprocal axes of the conventional cell.", "The remaining notes are on the crystal's structure and ground state.", "A real form can lie above another if it is made at high pressure or temperature. DFT can also misrank two forms, as r²SCAN puts rutile above anatase, and hcp Co above bcc.", "The gap in r²SCAN is typically 20 to 30% too narrow, by our tests."], "values": {"has_imaginary_modes": false, "highest_frequency_cm-1": 3495, "optical_frequencies_at_gamma_cm-1": [87, 125, 137, 147, 160, 176, 181, 183, 222, 240, 251, 268, 277, 290, 298, 301, 317, 322, 326, 330, 360, 368, 380, 383, 402, 403, 418, 428, 430, 434, 448, 469, 477, 480, 487, 513, 533, 536, 544, 546, 565, 570, 588, 588, 606, 646, 669, 670, 694, 736, 758, 790, 798, 825, 831, 832, 841, 846, 851, 889, 891, 905, 908, 910, 924, 926, 950, 978, 989, 1178, 1193, 1217, 1232, 1277, 1280, 1299, 1307, 1311, 1321, 1327, 1342, 1348, 1356, 1385, 1410, 3450, 3451, 3458, 3460, 3480, 3483, 3484, 3490], "highest_longitudinal_frequency_at_gamma_cm-1": 3495, "frequencies_at_zone_boundary_cm-1": {"q = (0, 0, 1/2)": [79, 79, 87, 87, 158, 158, 176, 176, 194, 194, 205, 205, 220, 220, 240, 240, 277, 277, 300, 300, 333, 333, 358, 358, 371, 371, 389, 389, 431, 431, 438, 438, 442, 442, 480, 480, 491, 491, 512, 512, 549, 549, 561, 561, 583, 583, 598, 598, 659, 659, 699, 699, 728, 728, 796, 796, 827, 827, 837, 837, 867, 867, 894, 894, 901, 901, 923, 923, 950, 950, 998, 998, 1191, 1191, 1222, 1222, 1283, 1283, 1302, 1302, 1326, 1326, 1341, 1341, 1350, 1350, 1414, 1414, 3450, 3450, 3460, 3460, 3481, 3481, 3488, 3488], "q = (1/2, 0, 0)": [87, 96, 97, 101, 126, 151, 162, 164, 174, 185, 193, 197, 208, 210, 235, 274, 274, 287, 300, 313, 317, 330, 357, 370, 385, 386, 393, 394, 428, 433, 436, 440, 442, 452, 458, 474, 479, 494, 507, 516, 531, 541, 553, 557, 570, 590, 621, 626, 633, 650, 666, 671, 753, 764, 787, 789, 825, 840, 842, 842, 856, 877, 889, 892, 902, 905, 914, 918, 959, 963, 965, 974, 1203, 1205, 1208, 1225, 1279, 1291, 1294, 1304, 1327, 1333, 1337, 1346, 1364, 1371, 1418, 1428, 3450, 3451, 3460, 3472, 3480, 3482, 3484, 3495], "q = (1/2, 1/2, 1/2)": [90, 90, 106, 106, 117, 117, 186, 186, 207, 207, 224, 224, 295, 295, 306, 306, 311, 311, 322, 322, 334, 334, 357, 357, 367, 367, 385, 385, 398, 398, 416, 416, 441, 441, 458, 458, 476, 476, 520, 520, 524, 524, 541, 541, 562, 562, 628, 628, 638, 638, 686, 686, 742, 742, 796, 796, 822, 822, 849, 849, 880, 880, 903, 903, 907, 907, 939, 939, 965, 965, 979, 979, 1212, 1212, 1237, 1237, 1285, 1285, 1315, 1315, 1328, 1328, 1338, 1338, 1352, 1352, 1373, 1373, 3452, 3452, 3458, 3458, 3483, 3483, 3485, 3485], "q = (1/2, 1/2, 0)": [99, 129, 130, 140, 160, 170, 186, 195, 197, 197, 212, 213, 230, 252, 265, 280, 297, 306, 328, 334, 341, 347, 352, 360, 375, 376, 384, 395, 405, 419, 420, 425, 434, 450, 466, 467, 484, 494, 506, 516, 525, 527, 534, 534, 547, 564, 619, 620, 640, 642, 675, 691, 739, 758, 774, 802, 818, 822, 862, 862, 880, 888, 895, 899, 921, 927, 935, 937, 952, 955, 974, 976, 1207, 1217, 1234, 1235, 1282, 1293, 1308, 1311, 1320, 1326, 1345, 1351, 1354, 1357, 1363, 1379, 3451, 3453, 3457, 3459, 3483, 3483, 3486, 3486], "q = (0, 1/2, 0)": [107, 112, 124, 162, 164, 188, 199, 208, 208, 209, 218, 219, 229, 254, 257, 264, 271, 288, 292, 292, 338, 339, 365, 371, 375, 379, 392, 409, 421, 424, 433, 438, 445, 451, 458, 469, 482, 486, 494, 507, 520, 524, 538, 545, 545, 559, 622, 631, 647, 650, 675, 704, 722, 748, 800, 804, 811, 812, 857, 857, 865, 883, 889, 894, 906, 909, 937, 943, 957, 980, 988, 1008, 1189, 1191, 1228, 1277, 1281, 1286, 1304, 1310, 1321, 1330, 1337, 1351, 1355, 1363, 1364, 1370, 3451, 3453, 3457, 3457, 3483, 3483, 3485, 3486], "q = (1/2, 0, 1/2)": [114, 114, 134, 134, 138, 138, 155, 155, 160, 160, 210, 210, 221, 221, 247, 247, 256, 256, 296, 296, 340, 340, 350, 350, 382, 382, 402, 402, 411, 411, 446, 446, 457, 457, 475, 475, 482, 482, 501, 501, 545, 545, 559, 559, 574, 574, 636, 636, 657, 657, 664, 664, 752, 752, 802, 802, 820, 820, 843, 843, 855, 855, 894, 894, 908, 908, 922, 922, 952, 952, 975, 975, 1199, 1199, 1223, 1223, 1285, 1285, 1311, 1311, 1322, 1322, 1341, 1341, 1378, 1378, 1400, 1400, 3450, 3450, 3464, 3464, 3481, 3481, 3487, 3487], "q = (0, 1/2, 1/2)": [128, 128, 130, 130, 169, 169, 186, 186, 200, 200, 216, 216, 253, 253, 264, 264, 304, 304, 325, 325, 339, 339, 350, 350, 376, 376, 389, 389, 414, 414, 434, 434, 452, 452, 459, 459, 490, 490, 493, 493, 517, 517, 540, 540, 559, 559, 630, 630, 647, 647, 692, 692, 744, 744, 778, 778, 827, 827, 845, 845, 882, 882, 900, 900, 906, 906, 943, 943, 959, 959, 998, 998, 1192, 1192, 1247, 1247, 1288, 1288, 1313, 1313, 1327, 1327, 1341, 1341, 1350, 1350, 1373, 1373, 3451, 3451, 3458, 3458, 3483, 3483, 3485, 3485]}, "dispersion_cm-1": {"(ζ, 0, 0)": {"ζ = 0": [0, 0, 0, 87, 125, 137, 147, 164, 176, 181, 185, 222, 240, 251, 268, 277, 290, "…", 3472, 3480, 3483, 3484, 3495], "ζ = 1/4*": [49, 53, 80, 107, 122, 133, 159, 164, 170, 183, 189, 212, 224, 230, 248, "…", 3472, 3480, 3482, 3484, 3495], "ζ = 1/2": [87, 96, 97, 101, 126, 151, 162, 164, 174, 185, 193, 197, 208, 210, 235, "…", 3472, 3480, 3482, 3484, 3495]}, "(0, ζ, 0)": {"ζ = 0": [0, 0, 0, 87, 125, 137, 147, 160, 180, 181, 183, 222, 246, 251, 268, 277, 290, "…", 3460, 3480, 3484, 3486, 3490], "ζ = 1/4*": [55, 99, 107, 126, 139, 167, 172, 183, 185, 207, 224, 229, 230, 251, 258, "…", 3459, 3481, 3484, 3485, 3488], "ζ = 1/2": [107, 112, 124, 162, 164, 188, 199, 208, 208, 209, 218, 219, 229, 254, 257, "…", 3457, 3483, 3483, 3485, 3486]}, "(0, 0, ζ)": {"ζ = 0": [0, 0, 0, 87, 125, 137, 147, 176, 180, 181, 208, 222, 240, 256, 269, 277, 290, "…", 3460, 3480, 3483, 3484, 3492], "ζ = 1/4*": [47, 47, 83, 91, 124, 144, 162, 176, 183, 190, 211, 222, 223, 238, 265, "…", 3460, 3481, 3482, 3485, 3491], "ζ = 1/2": [79, 79, 87, 87, 158, 158, 176, 176, 194, 194, 205, 205, 220, 220, 239, 239, 277, 277, 300, 300, 333, 333, 358, 358, 371, 371, 389, 389, 431, 431, "…", 1414, 1414, 3450, 3450, 3460, 3460, 3481, 3481, 3488, 3488]}}, "density_of_states": {"bin_width_cm-1": 200, "percent_of_modes": [10, 19, 19, 10, 17, 1, 15, 1, 0, 0, 0, 0, 0, 0, 0, 0, 0, 8]}, "mean_frequency_cm-1": 895, "mean_frequency_by_element_cm-1": {"P": 593, "N": 668, "H": 1650}, "debye_temperature_of_the_mean_frequency_K": 1716, "widest_gap_cm-1": 2009, "branch_groups": [{"branches": 72, "range_cm-1": [0, 1008], "kinetic_energy_percent": {"N": 55, "P": 31, "H": 14}}, {"branches": 16, "range_cm-1": [1178, 1441], "kinetic_energy_percent": {"N": 51, "H": 39}}, {"branches": 4, "range_cm-1": [3450, 3474], "kinetic_energy_percent": {"H": 93}}, {"branches": 4, "range_cm-1": [3480, 3495], "kinetic_energy_percent": {"H": 93}}], "zero_point_energy_meV_per_atom": 166.4, "vibrational_free_energy_meV_per_atom": {"50 K": 166, "100 K": 166, "200 K": 162, "298 K": 155, "600 K": 108, "1000 K": 3}, "vibrational_entropy_J_per_K_mol_atoms": {"50 K": 0.3, "100 K": 1.6, "200 K": 5.4, "298 K": 9.4, "600 K": 20.0, "1000 K": 30.1}, "isochoric_heat_capacity_J_per_K_mol_atoms": {"50 K": 0.9, "100 K": 3.3, "200 K": 8.1, "298 K": 11.8, "600 K": 18.1, "1000 K": 21.2}, "isochoric_specific_heat_at_298_K_J_per_g_K": 0.788, "mean_on_site_force_constant_N_per_m": {"P": 837, "N": 565, "H": 258}, "rms_displacement_along_one_axis_at_298_K_Å": {"P": 0.062, "N": 0.082, "H": 0.19}, "rms_displacement_along_one_axis_at_0_K_Å": {"P": 0.039, "N": 0.055, "H": 0.15}, "rms_displacement_by_axis_at_298_K_Å": {"P": {"a": 0.063, "b": 0.06, "c": 0.061}, "N": {"a": 0.078, "b": 0.08, "c": 0.085}, "H": {"a": 0.106, "b": 0.203, "c": 0.23}}}, "structure": {"cell": {"a": 7.924, "b": 4.845, "c": 8.207, "beta": 108.64}, "sites": [["P", "4g", 0.182, 0.1884, 0.3824], ["P", "4g", 0.3177, 0.2934, 0.7679], ["N", "2e", 0, 0.2797, 0.25], ["N", "2f", 0.5, 0.8022, 0.25], ["N", "4g", 0.1654, 0.2832, 0.5726], ["N", "4g", 0.245, 0.1246, 0.8976], ["N", "4g", 0.3382, 0.3805, 0.3401], ["H", "4g", 0.0374, 0.3053, 0.5716], ["H", "4g", 0.46, 0.2909, 0.3677]], "relaxed_in": "r²SCAN", "starting_structure": "a calculated one from the Materials Project"}, "ground_state": {"method": "r²SCAN", "program": "dft", "energy_above_hull_meV_per_atom": 9, "magnetic_order": "none"}, "notes_on_the_results": {"notes": ["The zone's boundary is listed only where a wave doubles the cell. The softest mode there has 50% of its kinetic energy on N and 49% on P. N moves furthest.", "The remaining notes are on the crystal's structure and ground state.", "The crystal lies 9 meV per atom above another structure of this formula, one from the Materials Project in space group P2_12_12_1."]}, "run_times": {"this_property": ["r²SCAN single point, 220 runs: from 7 s (32 atoms, 64 k-points) to 30 s (64 atoms, 32 k-points) on 16 vCPUs, summing to 74 min.", "r²SCAN DFPT permittivity and Born charges with their ground state (32 atoms, 32 k-points, further k-points of its own for the field's response): 13 s on 16 vCPUs (AMD EPYC).", "phonopy, phonon spectrum and thermal properties from given force constants (32 atoms): 11 s on 4 vCPUs (AMD EPYC).", "phonopy, phonon density of states from given force constants (32 atoms): 6 s on 4 vCPUs (AMD EPYC).", "phonopy, phonon dispersion from given force constants (32 atoms): 2 s on 4 vCPUs (AMD EPYC).", "Together these used 20 vCPU-hours."]}}